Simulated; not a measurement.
{"formula": "Zr12AuAl3", "space_group": "P4/mmm", "property": "electric field gradients and quadrupole couplings", "method": {"name": "r²SCAN", "program": "dft", "known_error": "In our tests on 74 crystals, 83 quadrupole couplings of various elements lay typically 10% from the measured ones, and within 25% four times in five, though small ones can be far off."}, "notes": ["Spin–orbit coupling is left out, which can move the gradients at and beside Au. In our tests it moved some heavy elements' by next to nothing, and Bi's in Bi₂Se₃ by over half."], "caution": "Some of these results are doubtful; see the notes after them.", "structure": {"cell": {"a": 4.365, "c": 17.575}, "sites": [["Zr", "1a", 0, 0, 0], ["Zr", "1b", 0, 0, 0.5], ["Zr", "2g", 0, 0, 0.2498], ["Zr", "4i", 0, 0.5, 0.1267], ["Zr", "4i", 0, 0.5, 0.3757], ["Au", "1c", 0.5, 0.5, 0], ["Al", "1d", 0.5, 0.5, 0.5], ["Al", "2h", 0.5, 0.5, 0.2491]], "relaxed_in": "r²SCAN", "starting_structure": "a guess, made by putting other elements into a known structure and scaling its cell"}, "values": {"sites": null}, "ground_state": {"method": "r²SCAN", "program": "dft", "energy_above_hull_meV_per_atom": 22, "magnetic_order": "none"}, "notes_on_the_results": {"notes": ["The gradients are for atoms at rest. Vzz is the tensor's principal value of largest size, in 10²¹ V/m², and η its asymmetry. C_Q is the size of eQVzz/h, for ¹⁹⁷Au, which has spin 3/2 and Q = +547 mb (Stone, IAEA, INDC(NDS)-0833, 2021). A site's number counts its element's sites in the structure's order. None is given as a value, since a gradient at Au didn't settle.", "The gradient at Au didn't settle, since its Vzz of about +1.44 changes by 0.43 on a coarser mesh of k-points.", "Vzz at other sites: Zr1 +4.39, Zr2 +1.45, Zr3 +1.29, Zr4 +2.61, Zr5 +1.73, Al1 −0.09, Al2 −0.17.", "At another element's site that isn't called unsure, a coarser mesh of k-points may change the gradient by up to a quarter, or by 0.04 × 10²¹ V/m² where it is small."]}, "run_times": {"this_property": ["r²SCAN single point with electric field gradients (16 atoms, 576 k-points, 800 eV cutoff): 56 s on 16 vCPUs (AMD EPYC).", "r²SCAN single point with electric field gradients (16 atoms, 256 k-points, 800 eV cutoff): 1.9 min on 4 vCPUs (AMD EPYC).", "Together these used 22 vCPU-minutes."]}}